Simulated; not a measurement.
{"formula": "Ac4AgO7", "space_group": "C2/m", "property": "plasma frequency and Fermi velocity", "method": {"name": "r²SCAN", "program": "The DFT code and BoltzTraP2 26.3.1", "known_error": "In our tests on 28 metals, its plasma frequencies missed the measured ones by 13% in the median and were mostly too high, most of all in the magnets Fe and FeSn, at 1.7 and 2.6 times the measured."}, "notes": ["BoltzTraP2 interpolated the bands from 706 irreducible k-points. The sums over the Fermi surface are at 300 K, without spin–orbit coupling. The plasma frequency is Drude's, unscreened. All electrons are taken to have one mean free path λ, which isn't calculated. Correlations that make electrons heavier are left out."], "caution": "Some of these results are doubtful; see the notes after them.", "structure": {"cell": {"a": 13.859, "b": 4.275, "c": 9.642, "beta": 133.31}, "sites": [["Ag", "2a", 0, 0, 0], ["Ac", "4i", 0.2521, 0, 0.844], ["Ac", "4i", 0.417, 0, 0.6159], ["O", "2b", 0, 0.5, 0], ["O", "4i", 0.0876, 0, 0.8873], ["O", "4i", 0.2036, 0, 0.5537], ["O", "4i", 0.3653, 0, 0.304]], "relaxed_in": "r²SCAN", "starting_structure": "a calculated one from the Alexandria database"}, "values": {"plasma_frequency_eV": 1.86, "rms_fermi_velocity_1e5_m_per_s": 6.65, "resistivity_times_mean_free_path_1e-16_ohm_m2": 93.7, "lowest_plasma_frequency_eV": 0.04, "highest_plasma_frequency_eV": 3.21, "resistivity_times_mean_free_path_along_best_axis_1e-16_ohm_m2": 31.5, "resistivity_times_mean_free_path_along_worst_axis_1e-16_ohm_m2": null}, "ground_state": {"method": "r²SCAN", "program": "dft", "energy_above_hull_meV_per_atom": 7, "magnetic_order": "none"}, "notes_on_the_results": {"notes": ["The plasma frequency is 3.21 eV along b, 0.32 along a and 0.04 normal to the ab plane, with a root mean square of 1.86. On their own k-mesh, these sums have 0.052 states per eV and atom at the Fermi level.", "The resistivity times λ is 31.5 × 10⁻¹⁶ Ω m² along b, 3300 along a and over 100000 normal to the ab plane, with a harmonic mean of 93.7. A product of over 999 isn't given as a value, since it is only rough, and the k-mesh's noise can make it far too low.", "A plasma frequency under 0.2 eV may be mostly the k-mesh's noise.", "Its free electrons move almost only along one direction. Such a metal often opens a gap by a Peierls distortion, which needs a larger cell or less symmetry than the relaxation allows.", "The remaining notes are on the crystal's structure and ground state.", "The ground state's Fermi level lies about 0.8 eV below a gap of about 1.6 eV, with 1 hole between them for every 12 atoms.", "By the formula's charges, there are holes on its Ag or its anions, which r²SCAN may spread too far. So the real crystal may have moments or a gap, as most other salts with such holes do in our calculations."]}, "run_times": {"this_property": ["r²SCAN single point with band energies, 5 runs (12 atoms, 225 k-points): from 15 s (bands at 320 k-points) to 71 s (bands at 706 k-points) on 16 vCPUs, summing to 2.9 min.", "BoltzTraP2, band interpolation and Boltzmann transport, 3 runs (12 atoms, 1 band): from 2 s (104 irreducible k-points) to 3 s (706 irreducible k-points) on 4 vCPUs (AMD EPYC), summing to 7 s.", "Together these used 46 vCPU-minutes."]}}